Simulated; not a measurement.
{"step": "NH2NH* → NHNH* + H*", "face": "Mo(111)", "about": "Part of a network of reactions for the thermal atomic layer deposition of Mo on itself. The slab was cut from the crystal at rev-vdW-DF2's lattice (a = 3.149 Å), and is 9.7 Å thick, with its lowest 50% of atoms held. In rev-vdW-DF2 its surface energy is 8% above that of the lowest face that was tried, (110). In rev-vdW-DF2's tests of this slab with Cl, CO and an adatom, a finer k-mesh than the energies' moved an energy of adsorption by up to 0.03 eV (1.5%), a wider cell (where the site was the same) by 0.010 eV (0.6%), and more held layers by 0.06 eV (3.7%), where the percentages are of those energies' mean size.", "method": "Plane-wave PAW DFT in our DFT code. rev-vdW-DF2 made the structures and vibrations, from starts that learned potentials proposed, and r²SCAN+rVV10, optB88-vdW and RPBE are single points on those structures. optB88-vdW is close kin to rev-vdW-DF2, so their agreement shows little, and RPBE has no dispersion, so it binds large fragments too weakly. A star marks what is adsorbed. Each fragment is alone in its cell on a clean face, where a film that grows is crowded and rough. Energies are electronic, with no zero-point energy unless they say so. The slab is Mo84, with its lowest 42 atoms held, in a cell of 1.20 nm² by 25 Å, with a dipole correction. Its k-mesh is 2×2 shifted for structures and 3×3 shifted for energies, which are extrapolated from a Gaussian smearing of 0.2 eV. Each energy had a search for lower electronic states. rev-vdW-DF2's also tested for a magnet, and the other methods have spin only where it found one. Wavenumbers are with the slab held still, so by the reduced mass the stretch of a bond to one of its atoms is too low, by up to about half where that atom is much the lighter. Reactants and products are each at their lowest found, and apart, from runs that aren't among those timed here. Atoms count as bonded within 1.22 times the sum of their covalent radii plus 0.1 Å, and hollows of different stacking aren't told apart.", "search": "The learned potential PET-MAD began 18 scans and 40 guesses with the bonds half made, and refined the lowest, which it also tried at 24 other places. Another learned potential climbed from 32 copies of the lowest tops. DFT tried 2 of the lowest paths, and a lower one may exist. Moves between sites and conformers are taken to be faster than the step. One calculator jumped between all these structures, which is the likely cause of any warning on its trajectory's energy.", "known_errors": ["Against 15 barriers of small molecules on Ru, Rh, Ir and NiAl, derived from measurements (three are those of functionals that match molecular beams, one of them RPBE), the mean absolute error was 0.41 eV (46% of the mean size) in rev-vdW-DF2, 0.50 (55%) in r²SCAN+rVV10, 0.35 (39%) in optB88-vdW and 0.16 (18%) in RPBE. On average rev-vdW-DF2 put the 7 from the gas 0.56 eV (77%) too low, the 5 splittings on the surface 0.29 eV (31%) too low and the 3 recombinations 0.28 eV (22%) too high. In rev-vdW-DF2, 29 differences between them of over 0.2 eV (0.87 on average) were 58% off, and 86% had the right sign. So rev-vdW-DF2 missed our pass mark (0.2 eV and 25%, with differences under 50% off and 85% right in sign). RPBE met it. Trends between faces are barely tested. No measured case had a halogen, a precursor or a large ligand, or was on Mo or a silicide.", "A random 162 steps were searched again on PET-MAD alone, about three times as hard and from another seed. In rev-vdW-DF2 its top was over 0.1 eV lower (about 14% of a typical barrier) in 24, and that much higher in 11. Only 10 of the lower ones were converged saddles that lead to the products, and those were at most 0.5 eV lower.", "As a test of the program alone, VASP made r²SCAN+rVV10 single points on the same structures for 1099 steps of smaller fragments without spin. Its barriers differed from our DFT code's by a mean 0.004 eV (0.6% of their mean size), and by at most 0.03."], "outcome": "The top is a saddle that was converged on DFT's forces, with a negative curvature along its mode. DFT relaxations from its two sides gave the structures before and after it. Those could stop at 0.05 eV/Å, so either may be a shelf and no true minimum.", "top_above_the_reactants_eV": {"rev-vdW-DF2": 0.81, "r²SCAN+rVV10": 0.88, "optB88-vdW": 0.88, "RPBE": 0.89, "range": "0.08 eV, 9% of their mean size (0.07 eV without RPBE)"}, "reaction_energy_eV": {"rev-vdW-DF2": -0.18, "r²SCAN+rVV10": -0.23, "optB88-vdW": -0.17, "RPBE": -0.16, "range": "0.07 eV, 38% of their mean size (0.06 eV without RPBE)", "signs": "agree"}, "rates": {"about": "By transition-state theory, at kT/h over the highest in free energy of the top and the two sides, with no tunnelling, diffusion or count of equivalent paths. Where two fragments meet, a constant is per site, and is to be multiplied by both coverages. The adsorbate's atoms vibrate harmonically on a rigid slab, with imaginary modes and those under 50 cm⁻¹ raised to that, which understates the entropy of what is loosely bound.", "°C": [200, 300, 400], "forward": {"rev-vdW-DF2_zero_point_change_to_the_top_eV": -0.23, "rev-vdW-DF2_prefactor_over_the_top_at_300_°C_per_s": "6.2e+12", "log10_rate_constant_per_s": {"rev-vdW-DF2": [6.5, 7.7, 8.5], "r²SCAN+rVV10": [5.8, 7.1, 8.0], "optB88-vdW": [5.8, 7.1, 8.0], "RPBE": [5.8, 7.0, 8.0], "range": [0.7, 0.7, 0.5], "range_without_RPBE": [0.7, 0.6, 0.5]}}, "backward": {"rev-vdW-DF2_zero_point_change_to_the_top_eV": -0.06, "rev-vdW-DF2_prefactor_over_the_top_at_300_°C_per_s": "5.2e+12", "log10_rate_constant_per_s": {"rev-vdW-DF2": [2.7, 4.5, 5.8], "r²SCAN+rVV10": [1.5, 3.5, 4.9], "optB88-vdW": [2.1, 4.0, 5.3], "RPBE": [2.2, 4.1, 5.4], "range": [1.2, 1.0, 0.9], "range_without_RPBE": [1.2, 1.0, 0.9]}}}, "in_rev-vdW-DF2": {"apart": {"NH2NH*": "N to 2 Mo; N to 1 Mo", "H*": "H to 2 Mo", "NHNH*": "N to 2 Mo (×2)"}, "along_the_path": {"before": {"eV_against_the_top_on_the_structures_mesh": -0.81, "parting_N3–H5_Å": 1.03, "bonded": "N to 2 Mo; N to 1 Mo"}, "top": {"eV_against_the_top_on_the_structures_mesh": 0.0, "parting_N3–H5_Å": 1.47, "bonded": "N to 2 Mo; N to 1 Mo; H to 1 Mo"}, "after": {"eV_against_the_top_on_the_structures_mesh": -0.8, "parting_N3–H5_Å": 2.65, "bonded": "N to 2 Mo; N to 1 Mo; H to 3 Mo"}}, "at_the_top": {"bonds_to_the_slab_Å": {"N1–Mo(s)": [2.18, 2.19], "N3–Mo(s)": [2.12], "H5–Mo(s)": [2.02]}, "own_bonds_Å": {"N1–H2": 1.03, "N1–N3": 1.44, "N3–H4": 1.03}, "bader_charge_e": -0.89, "bader_charges_e": {"N1": -0.83, "H2": 0.35, "N3": -0.74, "H4": 0.36, "H5": -0.02}, "work_function_eV": {"clean": 4.27, "with_it": 3.91}, "d_band_centre_of_the_bonded_atoms_when_clean_eV": -0.13, "largest_move_of_a_slab_atom_Å": 0.12, "wavenumbers_cm-1": "1267i 156 279 319 385 441 511 602 761 917 1048 1192 1306 3296 3317", "structure_Å": "N1 0.00 0.00 1.30; H2 0.07 -0.70 2.05; N3 0.88 1.09 1.62; H4 0.62 1.56 2.50; H5 0.52 2.13 0.64; Mo(s) 0.68 -0.65 -0.67; Mo(s) -1.81 -0.02 0.08; Mo(s) 2.33 1.40 0.11"}}, "run_times": ["a search for a fragment's poses with the learned potential PET-MAD (89 atoms): 206 s on 16 vCPUs (Intel Xeon).", "a search for a step's saddles with the learned potential PET-MAD (89 atoms): 959 s on 16 vCPUs (Intel Xeon).", "rev-vdW-DF2 search for a saddle and its ends in our DFT code, with the learned potential PET-MAD choosing the steps (89 atoms): 969 s on 16 vCPUs (AMD EPYC).", "rev-vdW-DF2 relaxation of a slab in our DFT code (84 atoms): 71 s on 16 vCPUs (Intel Xeon).", "rev-vdW-DF2 single point on a slab in our DFT code, with a search for lower electronic states, 3 runs (84 to 89 atoms): 55 to 1,268 s each on 16 vCPUs (AMD EPYC, Intel Xeon).", "r²SCAN+rVV10 single point on a slab in our DFT code, with a search for lower electronic states, 2 runs (84 to 89 atoms): 183 to 244 s each on 16 vCPUs (AMD EPYC).", "optB88-vdW single point on a slab in our DFT code, with a search for lower electronic states, 2 runs (84 to 89 atoms): 81 to 85 s each on 16 vCPUs (AMD EPYC, Intel Xeon).", "RPBE single point on a slab in our DFT code, with a search for lower electronic states, 2 runs (84 to 89 atoms): 93 to 168 s each on 16 vCPUs (Intel Xeon).", "searches for saddles and their ends with a learned potential, and not DFT (89 atoms): 24 s on one shared H100.", "rev-vdW-DF2 force constants of an adsorbate by finite differences in our DFT code (89 atoms): 1,442 s on 16 vCPUs (Intel Xeon)."]}